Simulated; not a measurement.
{"formula": "In5Bi2Te", "space_group": "Cm", "property": "orbital make-up of the electronic states", "method": {"name": "r²SCAN+rVV10, with Löwdin's projections of the states", "program": "our DFT code", "known_error": "In our tests on 61 crystals, our DFT code and VASP agreed within 0.05 eV on a centre and 1 point on a share nine times in ten, but another choice of orbitals often changes a share by 10 to 60% of itself, and typically moves a centre by 0.1 eV, or by 0.3 for an early metal's d and 0.7 for a metal's p."}, "notes": ["Our DFT code projects the states on free atoms' orbitals, made orthogonal by Löwdin's method, and our own script averages over energy, so counts and shares are approximate.", "A shell's centre is the mean energy of the middle 80% of its filled states, over all its element's atoms, and its marks are the means around their 10% and 90% points. Its count includes its share of the bonds, so a formally empty shell has one too.", "Energies are from the Fermi level, and states are counted down to −17 eV. A shell may have gaps between its marks, so its centre is a mean and needn't be a level. Weight in a distant band can pull a mark far out, and the centre too.", "Densities of states are of both spins, and are converged to about 5%, except beside narrow peaks and in dips. Those at the Fermi level are averaged over about 0.1 eV, so beside a steep edge they take in its tail.", "The rest of the states lies in shells that aren't named, such as most elements' outer s, or in no orbital, as between the atoms.", "These states are calculated without spin–orbit coupling, which would split Bi 6p, In 5p and Te 5p."], "caution": "The crystal's structure or ground state is in some doubt; see the notes after the results.", "values": {"filled_shells": {"In 5s": {"electrons_per_atom": 1.4, "centre_eV": -4.9, "lower_mark_eV": -7.9, "upper_mark_eV": -1.2}, "In 5p": {"electrons_per_atom": 1.7, "centre_eV": null, "lower_mark_eV": null, "upper_mark_eV": -0.7}, "Bi 6s": {"electrons_per_atom": 1.8, "centre_eV": -10.78, "lower_mark_eV": -12.3, "upper_mark_eV": -5.1}, "Bi 6p": {"electrons_per_atom": 3.1, "centre_eV": -2.81, "lower_mark_eV": -6.5, "upper_mark_eV": -0.7}, "Te 5s": {"electrons_per_atom": 1.7, "centre_eV": -11.55, "lower_mark_eV": -12.4, "upper_mark_eV": -6.8}, "Te 5p": {"electrons_per_atom": 4.2, "centre_eV": -3.2, "lower_mark_eV": -6.1, "upper_mark_eV": -1.4}}, "states_at_the_fermi_level_per_eV_per_atom": 0.43, "mean_states_per_eV_per_atom_in_ranges_from_the_fermi_level": {"−1.5 to 0 eV": 0.4, "−0.3 to 0 eV": 0.38, "0 to 0.3 eV": 0.47, "0 to 1.5 eV": 0.46}, "shares_at_the_fermi_level_percent": {"In 5p": 40, "Bi 6p": 27, "In 5s": 20, "Te 5p": 6, "Bi 6s": 3, "Te 5s": 1, "the rest": 3}, "states_at_the_fermi_level_per_eV_per_atom_of_its_element": {"In 5s": 0.14, "In 5p": 0.28, "Bi 6s": 0.044, "Bi 6p": 0.47, "Te 5s": 0.031, "Te 5p": 0.21}}, "structure": {"cell": {"a": 6.726, "b": 12.148, "c": 6.58, "beta": 120.36}, "sites": [["In", "2a", 0, 0, 0], ["In", "2a", 0.0185, 0, 0.503], ["In", "2a", 0.5094, 0, 0.9249], ["In", "4b", 0.0085, 0.2434, 0.3708], ["Bi", "4b", 0.0087, 0.2471, 0.8775], ["Te", "2a", 0.5139, 0, 0.3897]], "relaxed_in": "r²SCAN+rVV10", "starting_structure": "a calculated one from the Alexandria database"}, "ground_state": {"method": "r²SCAN+rVV10", "program": "our DFT code", "energy_above_hull_meV_per_atom": 45, "magnetic_order": "none"}, "notes_on_the_results": {"notes": ["Part of In 5p lies far down, among the s bands, which pull its lower mark down to −10.6 eV, and can pull its centre too, which comes out at −3.84 eV, so neither is given as a value.", "Within 1.5 eV of the Fermi level the density of states, per eV and atom and averaged over about 0.1 eV, is highest (0.56) at the lower end of that range. Within 1.5 eV of the Fermi level it is lowest (0.34) at −0.75 eV.", "The remaining notes are on the crystal's structure and ground state.", "The crystal's relaxation moved far from the starting structure."]}, "run_times": {"this_property": ["Our DFT code, r²SCAN+rVV10 single point with density of states (8 atoms, 7×7×7 k-mesh, 13×13×13 k-mesh for the density of states): 90 s on 16 vCPUs (AMD EPYC)."]}}